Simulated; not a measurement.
{"film": "amorphous SiO₂ with one OH group to six Si", "guest": "Pt", "charge": "0", "method": "Plane-wave PAW DFT in our DFT code, at Γ, in fixed periodic cells with one added atom of the guest. Many starts were proposed by a learned potential, and r²SCAN found every structure here, with a cutoff of 330 eV, coarse grids and a held total spin. Energies are single points at those structures, with a free spin and the program's search for lower electronic states, in r²SCAN, r²SCAN+rVV10 and PBEsol at 570 eV, and in HSE06 and DD-PBE0 at 510 eV. (The cutoffs are smooth, and the program's warnings quote their upper ends, 10% higher.) Another method may prefer another site, spin or path than r²SCAN's. DD-PBE0 is PBE0 with 1/ε∞ of exact exchange, here 0.47. A full shell with a wide gap was tested for a magnetic state only in r²SCAN. There is no spin–orbit coupling, and no thermal or zero-point term. A cell's highest filled and lowest empty Kohn–Sham levels are given where they lie at the guest, shifted for its images, which can put them outside the gap.", "cells": "The film is modelled by 5 periodic cells, with no surface, which were chosen from 12 for a low energy and a wide gap. Each was built from chosen groups, with no dangling bond, by Wooten, Winer and Weaire's bond switching on our own rough springs, at a chosen 2.15 g/cm³, so its chemistry is assumed, and a deposited film has more defects. The learned potential PET-MAD-S 1.6 then relaxed each, with or without a brief anneal, and kept whichever of 60 or more local disturbances lowered it, and r²SCAN+rVV10 relaxed it to zero stress. This record uses 3 of them.", "check_against_measurements": "This film and charge haven't been checked. In the method's main check, which it missed, singly charged ions' barriers in SiO₂ and As₂Se₃ were about a quarter too low. Six looser comparisons were from 56% too low to 31% too high, and four disputed or doubtful measurements were missed by factors of 2 to 9.", "known_errors": "Cells' barriers scatter by a median 21% of their mean. A missed chain leaves a barrier too high, and a missed site too low. Searched twice as hard from another seed, 11 barriers under 2.8 eV moved by a mean of 7% (37% at worst). Higher ones are usually too high: 11 moved by a mean of 12% (39% at worst), mostly downwards. The RPA, at r²SCAN's structures, differed from 113 full shells' barriers by a mean of 4%, and VASP's r²SCAN from 14 barriers by 1%. In cells four times as large, 9 barriers at charge +1 moved by a mean of 1.4%, and 3 other saddles weren't found again. Real films have rarer and deeper traps, and other defects, than a few small cells do.", "film_alone": {"atoms_in_a_cell": {"Si": 36, "O": 75, "H": 6}, "density_g_per_cm3": 2.2, "r²SCAN_permittivity_at_Γ_as_a_median_of_three_cells": {"static": 3.94, "optical": 2.13}, "gap_at_Γ_eV": {"r²SCAN": 6.36, "r²SCAN+rVV10": 6.23, "PBEsol": 5.64, "HSE06": 7.5, "DD-PBE0": 10.59}}, "definitions": "A cell's barrier is the highest top on the lowest chain of hops found that takes the guest from its lowest site to a site at least 10 Å away, and counts from the lowest site. The search, in r²SCAN, pulled the guest from the low sites in many directions, ran elastic bands between some of them, converged the saddles that mattered, and relaxed to both sides of each. The other methods were run only at the first site and r²SCAN's one or two highest tops, so they can miss their own highest. It's that atom's own barrier, with no field and no other defect. The charge is the whole cell's, and the barrier has no correction for its images. The film's strain energy is that of its atoms as they stand, with the guest taken away, over the untouched film. Its lasting change compares the last site with the first, each emptied and relaxed. Two of the film's atoms count as bonded up to 0.33 Å over their covalent radii's sum, unless both are Si, Ge, B or P and they share two or more N, O or C neighbours. A bond is listed as broken or made only if their distance also changes by over 0.5 Å, and a metal's contacts with metals, Si or Ge aren't listed.", "this_charge's_mean_energy_over_the_stablest_at_mid-gap_eV": {"r²SCAN": 0.0, "HSE06": 0.0}, "mean_barrier_eV": {"r²SCAN": 2.56, "r²SCAN+rVV10": 2.56, "PBEsol": 2.32, "HSE06": 2.5, "DD-PBE0": 2.61}, "methods_spread_percent_of_r²SCAN's": 11, "methods_agree_on_the_cells'_order": true, "rates": {"about": "log₁₀ of the rate a second of such a move, from each method's mean barrier, with an assumed prefactor of 10¹³ a second, no field, and the film and the charge unchanged. An error of 0.2 eV is 1.5 powers of ten at 400 °C.", "100 °C": {"r²SCAN": -21.6, "r²SCAN+rVV10": -21.6, "PBEsol": -18.3, "HSE06": -20.8, "DD-PBE0": -22.3, "r²SCAN's_slowest_and_fastest_cells": [-24.5, -16.0]}, "400 °C": {"r²SCAN": -6.2, "r²SCAN+rVV10": -6.2, "PBEsol": -4.4, "HSE06": -5.7, "DD-PBE0": -6.5, "r²SCAN's_slowest_and_fastest_cells": [-7.8, -3.1]}}, "by_cell": {"cell 1": {"search": "5 paths that a learned potential proposed, 158 pulls (21 of them drawing together atoms of the film that had lost a bond) and 9 bands met 197 sites and 22 converged saddles, in 8,673 force calls, of which the last 3,981 gained little or nothing.", "barrier_eV": {"r²SCAN": 2.78, "r²SCAN+rVV10": 2.79, "PBEsol": 2.52, "HSE06": 2.57, "DD-PBE0": 2.63}, "r²SCAN": {"lowest_site": {"film's_bonds_changed": {"broken": {"O–H": 1}}, "neighbours_Å": "H 1.52, O 1.97, H 1.99, O 2.14, O 2.28", "guest's_Bader_charge_e": 0.5, "cell's_moment_μB": 0, "highest_filled_level": {"over_the_film's_valence_edge_eV": 2.14, "share_on_the_guest": 0.58}, "lowest_empty_level": {"over_the_film's_valence_edge_eV": 5.73, "share_on_the_guest": 0.41}, "film's_strain_energy_eV": 6.0, "atoms_within_3.6_Å_of_the_guest_xyz": "H -0.10 -0.73 -1.33; O 1.97 -0.01 -0.01; H -0.17 -1.85 0.73; O -2.10 0.17 0.34; O 0.10 1.20 1.94; H -2.21 1.12 0.60; O -0.53 -2.76 0.89; Si -0.25 2.70 1.38; Si 2.91 -1.20 0.49; O 0.82 3.12 0.27; O 0.53 2.35 -2.23; O -1.80 2.70 0.82; O -0.61 -1.05 3.15; Si 0.12 0.37 3.37; Si -3.46 -0.64 -0.15"}, "highest_top": {"distance_from_the_lowest_site_Å": 2.4, "film's_bonds_changed_since_then": {"made": {"O–H": 1}}, "neighbours_Å": "O 2.08, O 2.28, Si 2.30", "guest's_Bader_charge_e": -0.16, "cell's_moment_μB": 0, "highest_filled_level": {"over_the_film's_valence_edge_eV": 2.78, "share_on_the_guest": 0.76}, "lowest_empty_level": {"over_the_film's_valence_edge_eV": 4.37, "share_on_the_guest": 0.47}, "film's_strain_energy_eV": 2.61, "atoms_within_3.6_Å_of_the_guest_xyz": "O -2.00 0.43 0.41; O 0.26 -1.59 -1.61; Si -1.38 -0.61 1.74; H -0.64 -1.92 -1.77; O 1.18 1.49 -2.14; Si -2.14 1.98 -0.01; O -1.14 2.46 -1.19; O -0.24 -1.31 2.70; Si 1.34 -2.61 -0.89; O 0.97 -2.85 0.68; O 1.69 1.79 1.87; Si 1.07 -2.08 2.15; O 2.22 -0.93 2.14; O -2.19 -1.99 1.32; H -2.03 -2.60 -0.25; O 3.29 0.49 0.27; Si 2.77 0.55 1.80; Si -0.21 2.26 -2.50; O 2.74 -1.83 -0.96"}, "hops": [{"top_eV": 2.61, "top_is": "the highest point of a pull or a band, as no saddle converged", "neighbours_at_the_top_Å": "H 1.50, O 1.93, H 2.12, O 2.18", "next_site_eV": 1.23, "neighbours_there_Å": "H 1.50, O 1.92, O 2.08", "guest_moves_Å": 1.4, "film's_largest_move_Å": 1.4, "lesser_sites_passed": 1}, {"top_eV": 2.23, "top_is": "the highest point of a pull or a band, as no saddle converged", "neighbours_at_the_top_Å": "H 1.51, O 1.95, O 2.28", "next_site_eV": 0.08, "neighbours_there_Å": "H 1.52, O 1.97, H 2.01, O 2.15, O 2.29", "guest_moves_Å": 1.4, "film's_largest_move_Å": 1.4, "lesser_sites_passed": 1}, {"top_eV": 2.78, "neighbours_at_the_top_Å": "O 2.08, O 2.28, Si 2.30", "next_site_eV": 1.31, "neighbours_there_Å": "O 2.01, O 2.14, Si 2.34", "guest_moves_Å": 4.4, "film's_largest_move_Å": 2.6, "lesser_sites_passed": 5}, {"top_eV": 2.42, "neighbours_at_the_top_Å": "O 2.08, O 2.40, Si 2.40, O 2.60", "next_site_eV": 1.15, "neighbours_there_Å": "O 2.04, O 2.08, Si 2.37", "guest_moves_Å": 2.5, "film's_largest_move_Å": 0.8, "lesser_sites_passed": 3}, {"top_eV": 2.11, "neighbours_at_the_top_Å": "O 1.98, Si 2.28", "next_site_eV": 1.09, "neighbours_there_Å": "O 2.03, O 2.19, Si 2.39", "guest_moves_Å": 3.6, "film's_largest_move_Å": 0.8, "lesser_sites_passed": 3}, {"top_eV": 2.13, "neighbours_at_the_top_Å": "O 2.10", "next_site_eV": 1.45, "neighbours_there_Å": "O 2.10, O 2.13", "guest_moves_Å": 3.3, "film's_largest_move_Å": 0.6, "lesser_sites_passed": 2}], "film's_bonds_changed_at_the_end": {"made": {"O–H": 1}}, "lasting_change_in_the_film_eV": -0.07}}, "cell 2": {"search": "10 paths that a learned potential proposed, 288 pulls (20 of them drawing together atoms of the film that had lost a bond) and 4 bands met 201 sites and 45 converged saddles, in 11,635 force calls, of which the last 3,899 gained little or nothing.", "barrier_eV": {"r²SCAN": 2.15, "r²SCAN+rVV10": 2.11, "PBEsol": 1.96, "HSE06": 2.23, "DD-PBE0": 2.33}, "r²SCAN": {"lowest_site": {"film's_bonds_changed": {"broken": {"O–H": 2}, "made": {"O–H": 1}}, "neighbours_Å": "H 1.52, O 1.98, O 2.17, O 2.30", "guest's_Bader_charge_e": 0.53, "cell's_moment_μB": 0, "highest_filled_level": {"over_the_film's_valence_edge_eV": 2.61, "share_on_the_guest": 0.69}, "lowest_empty_level": {"over_the_film's_valence_edge_eV": 5.91, "share_on_the_guest": 0.39}, "film's_strain_energy_eV": 6.09, "atoms_within_3.6_Å_of_the_guest_xyz": "H -1.33 0.62 -0.38; O -0.52 -1.63 -0.99; O 0.59 1.83 1.00; O 2.00 -0.99 0.55; H 1.94 -1.70 1.23; Si -0.58 2.51 1.99; O 2.79 -0.07 -1.76; Si 1.99 2.63 0.49; Si -0.38 -3.20 -1.00; Si 3.24 -0.95 -0.50; O 2.22 2.45 -1.09; O -2.07 -0.94 2.67; H -0.87 2.58 -2.26; O -1.19 1.48 3.06"}, "highest_top": {"distance_from_the_lowest_site_Å": 3.9, "film's_bonds_changed_since_then": {"broken": {"O–H": 1}, "made": {"O–H": 1}}, "neighbours_Å": "H 1.51, O 2.09, O 2.31, O 2.38, O 2.44", "guest's_Bader_charge_e": 0.51, "cell's_moment_μB": 0, "highest_filled_level": {"over_the_film's_valence_edge_eV": 3.12, "share_on_the_guest": 0.68}, "lowest_empty_level": {"over_the_film's_valence_edge_eV": 4.62, "share_on_the_guest": 0.5}, "film's_strain_energy_eV": 6.51, "atoms_within_3.6_Å_of_the_guest_xyz": "H 1.19 0.64 0.69; O -1.02 -0.69 1.70; O -1.92 -1.13 -0.62; O -0.78 1.96 -1.09; O 1.08 0.41 -2.15; Si 0.60 1.99 -1.81; Si -2.32 -1.38 0.94; H -2.17 1.34 -1.77; O 2.61 -1.59 -1.32; Si -0.60 -0.37 3.27; Si 2.58 -0.24 -2.19; O 1.91 2.66 -1.06; Si -2.90 -0.78 -1.90"}, "hops": [{"top_eV": 1.94, "neighbours_at_the_top_Å": "H 1.52, O 2.11, O 2.50, O 2.52", "next_site_eV": 0.29, "neighbours_there_Å": "H 1.51, O 1.98, O 2.13, O 2.34", "guest_moves_Å": 3.3, "film's_largest_move_Å": 4.6, "lesser_sites_passed": 3}, {"top_eV": 2.15, "neighbours_at_the_top_Å": "H 1.51, O 2.09, O 2.31, O 2.38, O 2.44", "next_site_eV": 1.15, "neighbours_there_Å": "H 1.53, O 2.06, O 2.17, O 2.21", "guest_moves_Å": 3.0, "film's_largest_move_Å": 5.4, "lesser_sites_passed": 3}, {"top_eV": 2.13, "neighbours_at_the_top_Å": "H 1.51, O 2.08, O 2.11", "next_site_eV": 0.9, "neighbours_there_Å": "O 1.96, O 2.24, Si 2.25", "guest_moves_Å": 4.5, "film's_largest_move_Å": 3.9, "lesser_sites_passed": 7}, {"top_eV": 1.87, "neighbours_at_the_top_Å": "H 1.62, O 2.04, Si 2.40", "next_site_eV": 0.49, "neighbours_there_Å": "H 1.50, O 1.93, O 2.14", "guest_moves_Å": 2.1, "film's_largest_move_Å": 1.9, "lesser_sites_passed": 2}, {"top_eV": 1.72, "neighbours_at_the_top_Å": "H 1.64, O 2.09", "next_site_eV": 0.49, "neighbours_there_Å": "H 1.50, O 1.95, O 2.16", "guest_moves_Å": 0.2, "film's_largest_move_Å": 0.7, "lesser_sites_passed": 2}, {"top_eV": 1.51, "neighbours_at_the_top_Å": "H 1.50, O 1.92", "next_site_eV": 1.01, "neighbours_there_Å": "H 1.51, O 1.95, O 2.32", "guest_moves_Å": 2.7, "film's_largest_move_Å": 3.2, "lesser_sites_passed": 1}], "film's_bonds_changed_at_the_end": {"broken": {"O–H": 2}, "made": {"O–H": 2}}, "lasting_change_in_the_film_eV": -0.01}}, "cell 3": {"search": "155 pulls and 6 bands met 137 sites and 12 converged saddles, in 5,721 force calls, of which the last 4,262 gained little or nothing.", "barrier_eV": {"r²SCAN+rVV10": 2.77, "PBEsol": 2.48, "HSE06": 2.71, "DD-PBE0": 2.87}, "r²SCAN": {"lowest_site": {"film's_bonds_changed": {"broken": {"O–H": 1}}, "neighbours_Å": "H 1.52, O 1.94, O 2.13, O 2.43", "guest's_Bader_charge_e": 0.49, "cell's_moment_μB": 0, "highest_filled_level": {"over_the_film's_valence_edge_eV": 2.43, "share_on_the_guest": 0.65}, "lowest_empty_level": {"over_the_film's_valence_edge_eV": 5.93, "share_on_the_guest": 0.37}, "film's_strain_energy_eV": 5.74, "atoms_within_3.6_Å_of_the_guest_xyz": "H 0.84 -1.25 0.15; O 1.30 1.13 -0.91; O -1.57 -1.13 0.89; O -0.95 2.19 -0.45; Si -2.49 -1.59 -0.43; O 1.23 0.94 2.73; O -2.94 -0.31 -1.32; O -1.25 1.09 -2.82; Si 2.69 1.04 -1.63; Si -1.89 -1.08 2.53; Si -0.90 2.47 -2.07; O -1.63 -2.59 -1.38; O -0.74 2.63 2.10; O -0.53 -0.94 3.38; Si -1.47 3.15 0.76; Si 0.84 2.46 2.45"}, "highest_top": {"distance_from_the_lowest_site_Å": 4.4, "film's_bonds_changed_since_then": "none", "neighbours_Å": "H 1.51, O 2.05, O 2.29, O 2.34", "guest's_Bader_charge_e": 0.45, "cell's_moment_μB": 0, "highest_filled_level": {"over_the_film's_valence_edge_eV": 2.63, "share_on_the_guest": 0.53}, "lowest_empty_level": {"over_the_film's_valence_edge_eV": 5.0, "share_on_the_guest": 0.46}, "film's_strain_energy_eV": 6.67, "atoms_within_3.6_Å_of_the_guest_xyz": "H 1.17 0.56 0.76; O 0.83 -1.87 0.09; O -0.51 1.90 -1.17; O -1.78 -0.50 -1.42; H 1.66 -2.01 -0.41; O -1.86 1.65 0.97; Si -1.45 0.96 -2.12; Si -0.90 2.68 0.30; Si 0.72 -2.25 1.71; O 1.43 -1.10 2.57; O 0.43 3.05 1.19; O -0.84 -2.43 2.08; Si -2.50 -1.98 -1.44; O 0.98 -1.39 -3.08; O -0.54 0.73 -3.42; O -2.19 -2.78 -0.08"}, "hops": [{"top_eV": 0.85, "neighbours_at_the_top_Å": "H 1.53, O 1.99, O 2.24, O 2.47", "next_site_eV": 0.01, "neighbours_there_Å": "H 1.52, O 1.94, O 2.12, O 2.43", "guest_moves_Å": 0.0, "film's_largest_move_Å": 1.4, "lesser_sites_passed": 3}, {"top_eV": 1.56, "top_is": "the highest point of a pull or a band, as no saddle converged", "neighbours_at_the_top_Å": "H 1.51, O 2.03, O 2.26", "next_site_eV": 0.6, "neighbours_there_Å": "H 1.51, O 1.99, O 2.18", "guest_moves_Å": 2.7, "film's_largest_move_Å": 1.5, "lesser_sites_passed": 1}, {"neighbours_at_the_top_Å": "H 1.51, O 2.05, O 2.29, O 2.34", "next_site_eV": 1.15, "neighbours_there_Å": "H 1.51, O 2.01, O 2.04, O 2.44", "guest_moves_Å": 2.3, "film's_largest_move_Å": 3.6, "lesser_sites_passed": 1}, {"top_eV": 2.06, "neighbours_at_the_top_Å": "H 1.50, O 2.07, O 2.52, O 2.52", "next_site_eV": 1.27, "neighbours_there_Å": "H 1.51, O 2.15, O 2.18, O 2.42", "guest_moves_Å": 1.7, "film's_largest_move_Å": 1.5, "lesser_sites_passed": 1}, {"top_eV": 2.65, "neighbours_at_the_top_Å": "H 1.50, O 2.05, O 2.47, O 2.55", "next_site_eV": 1.22, "neighbours_there_Å": "H 1.52, O 2.00, O 2.09, O 2.21", "guest_moves_Å": 6.0, "film's_largest_move_Å": 6.4, "lesser_sites_passed": 5}, {"top_eV": 2.25, "neighbours_at_the_top_Å": "H 1.51, O 2.02, O 2.36, O 2.60", "next_site_eV": 1.21, "neighbours_there_Å": "H 1.50, O 2.09, O 2.14", "guest_moves_Å": 3.0, "film's_largest_move_Å": 2.1, "lesser_sites_passed": 2}], "film's_bonds_changed_at_the_end": {"made": {"Si–O": 1}}, "lasting_change_in_the_film_eV": 1.29}}}, "doubts": ["Some of these results are doubtful; see the notes after them."], "notes_on_the_results": {"doubts": ["In cell 3 the guest leaves the film damaged, so a lower way probably exists, which may be a collective one."]}, "run_times": ["further relaxations at one charge, in r²SCAN at the searches' cutoff, in our DFT code, 3 runs (118 atoms): 92 to 103 s each on one H100.", "a stretch of the search for hops, in r²SCAN at the searches' cutoff, in our DFT code, 5 runs (118 atoms): 427 to 759 s each on one H100.", "searches for saddles and their ends with a learned potential, and not DFT, 4 runs (118 atoms): 451 to 796 s each on one shared H100.", "saddles from proposed paths, in r²SCAN at the searches' cutoff, in our DFT code, 2 runs (118 atoms): 111 to 175 s each on one H100.", "single points in r²SCAN, with the search for lower states, in our DFT code, 12 runs (117 to 118 atoms): 117 to 1,232 s each on 8 vCPUs (AMD EPYC 9755).", "single points in r²SCAN, then r²SCAN+rVV10, then PBEsol, with the search for lower states, in our DFT code, 9 runs (118 atoms): 177 to 706 s each on 8 vCPUs (AMD EPYC 9755).", "single points in HSE06, then DD-PBE0, with the search for lower states, in our DFT code, 9 runs (118 atoms): 30 to 63 s each on one H100.", "relaxations of the film with the guest taken out, in r²SCAN at the searches' cutoff, in our DFT code, 3 runs (117 atoms): 322 to 584 s each on 4 vCPUs (AMD EPYC 9755)."]}